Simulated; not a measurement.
{"step": "CH3NH2* → CH2NH2* + H*", "face": "NiSi(111)", "about": "Part of a network of reactions for the thermal atomic layer deposition of NiSi on itself. The slab was cut from the crystal at rev-vdW-DF2's lattice (a = 5.156, b = 3.364, c = 5.600 Å), and is 8.2 Å thick, with its lowest 57% of atoms held and Ni and Si outermost. In rev-vdW-DF2 it had the lowest surface energy, by only 1 to 3%, of 39 endings of 9 low-index faces that aren't polar, each in its smallest cell, at chemical potentials midway between those of the film's equilibria with its two neighbouring solids. In rev-vdW-DF2's tests of this slab with Cl, CO and an adatom, a finer k-mesh than the energies' moved an energy of adsorption by up to 0.01 eV (0.8%), a wider cell (where the site was the same) by 0.009 eV (0.7%), and more held layers by 0.03 eV (2.3%), where the percentages are of those energies' mean size.", "method": "Plane-wave PAW DFT in our DFT code. rev-vdW-DF2 made the structures and vibrations, from starts that learned potentials proposed, and r²SCAN+rVV10, optB88-vdW and RPBE are single points on those structures. optB88-vdW is close kin to rev-vdW-DF2, so their agreement shows little, and RPBE has no dispersion, so it binds large fragments too weakly. A star marks what is adsorbed. Each fragment is alone in its cell on a clean face, where a film that grows is crowded and rough. Energies are electronic, with no zero-point energy unless they say so. The slab is Ni42Si48, with its lowest 51 atoms held, in a cell of 1.16 nm² by 25 Å, with a dipole correction. Its k-mesh is 2×2 shifted for structures and 3×3 shifted for energies, which are extrapolated from a Gaussian smearing of 0.2 eV. Each energy had a search for lower electronic states. rev-vdW-DF2's also tested for a magnet, and the other methods have spin only where it found one. Wavenumbers are with the slab held still, so by the reduced mass the stretch of a bond to one of its atoms is too low, by up to about half where that atom is much the lighter. Reactants and products are each at their lowest found, and apart, from runs that aren't among those timed here. Free molecules and solids were relaxed in rev-vdW-DF2 too, in cells and meshes of their own, and each method has one cutoff for them and the slab. Atoms count as bonded within 1.22 times the sum of their covalent radii plus 0.1 Å, and hollows of different stacking aren't told apart.", "search": "The learned potential PET-MAD began 18 scans and 40 guesses with the bonds half made, and refined the lowest, which it also tried at 24 other places. Another learned potential climbed from 32 copies of the lowest tops. DFT tried 4 of the lowest paths, and a lower one may exist. Moves between sites and conformers are taken to be faster than the step. One calculator jumped between all these structures, which is the likely cause of any warning on its trajectory's energy.", "known_errors": ["Against 15 barriers of small molecules on Ru, Rh, Ir and NiAl, derived from measurements (three are those of functionals that match molecular beams, one of them RPBE), the mean absolute error was 0.41 eV (46% of the mean size) in rev-vdW-DF2, 0.50 (55%) in r²SCAN+rVV10, 0.35 (39%) in optB88-vdW and 0.16 (18%) in RPBE. On average rev-vdW-DF2 put the 7 from the gas 0.56 eV (77%) too low, the 5 splittings on the surface 0.29 eV (31%) too low and the 3 recombinations 0.28 eV (22%) too high. In rev-vdW-DF2, 29 differences between them of over 0.2 eV (0.87 on average) were 58% off, and 86% had the right sign. So rev-vdW-DF2 missed our pass mark (0.2 eV and 25%, with differences under 50% off and 85% right in sign). RPBE met it. Trends between faces are barely tested. No measured case had a halogen, a precursor or a large ligand, or was on Mo or a silicide.", "A random 162 steps were searched again on PET-MAD alone, about three times as hard and from another seed. In rev-vdW-DF2 its top was over 0.1 eV lower (about 14% of a typical barrier) in 24, and that much higher in 11. Only 10 of the lower ones were converged saddles that lead to the products, and those were at most 0.5 eV lower.", "As a test of the program alone, VASP made r²SCAN+rVV10 single points on the same structures for 1099 steps of smaller fragments without spin. Its barriers differed from our DFT code's by a mean 0.004 eV (0.6% of their mean size), and by at most 0.03."], "outcome": "The top is a saddle that was converged on DFT's forces, with a negative curvature along its mode. DFT relaxations from its two sides gave the structures before and after it. Those could stop at 0.05 eV/Å, so either may be a shelf and no true minimum.", "top_above_the_reactants_eV": {"rev-vdW-DF2": 1.74, "r²SCAN+rVV10": 1.92, "optB88-vdW": 1.71, "RPBE": 1.7, "range": "0.22 eV, 12% of their mean size (0.21 eV without RPBE)"}, "top_above_the_free_molecule_eV": {"rev-vdW-DF2": 0.27, "r²SCAN+rVV10": 0.23, "optB88-vdW": 0.26, "RPBE": 0.84, "range": "0.61 eV, 152% of their mean size (0.04 eV without RPBE)", "signs": "agree"}, "reaction_energy_eV": {"rev-vdW-DF2": -0.24, "r²SCAN+rVV10": -0.3, "optB88-vdW": -0.25, "RPBE": -0.11, "range": "0.19 eV, 84% of their mean size (0.06 eV without RPBE)", "signs": "agree"}, "rates": {"about": "By transition-state theory, at kT/h over the highest in free energy of the top and the two sides, with no tunnelling, diffusion or count of equivalent paths. Where two fragments meet, a constant is per site, and is to be multiplied by both coverages. The adsorbate's atoms vibrate harmonically on a rigid slab, with imaginary modes and those under 50 cm⁻¹ raised to that, which understates the entropy of what is loosely bound.", "°C": [200, 300, 400], "forward": {"rev-vdW-DF2_zero_point_change_to_the_top_eV": -0.2, "rev-vdW-DF2_prefactor_over_the_top_at_300_°C_per_s": "2.0e+13", "log10_rate_constant_per_s": {"rev-vdW-DF2": [-3.2, -0.3, 1.9], "r²SCAN+rVV10": [-5.2, -1.9, 0.5], "optB88-vdW": [-2.9, 0.0, 2.1], "RPBE": [-2.8, 0.1, 2.2], "range": [2.4, 2.0, 1.7], "range_without_RPBE": [2.3, 1.9, 1.6]}}, "backward": {"rev-vdW-DF2_zero_point_change_to_the_top_eV": -0.09, "rev-vdW-DF2_prefactor_over_the_top_at_300_°C_per_s": "2.5e+14", "log10_rate_constant_per_s": {"rev-vdW-DF2": [-5.9, -2.2, 0.4], "r²SCAN+rVV10": [-8.5, -4.4, -1.5], "optB88-vdW": [-5.6, -2.0, 0.5], "RPBE": [-4.1, -0.8, 1.6], "range": [4.4, 3.6, 3.1], "range_without_RPBE": [2.9, 2.4, 2.0]}}, "from_the_gas": {"about": "Of an ideal gas that is trapped at every collision, and then either leaves or takes this step, on 15 sites a nm².", "collisions_per_site_and_s_at_10_Pa": [14000.0, 13000.0, 12000.0], "log10_chance_per_collision": {"rev-vdW-DF2": [-5.3, -4.9, -4.5], "r²SCAN+rVV10": [-4.9, -4.4, -4.1], "optB88-vdW": [-5.2, -4.7, -4.4], "RPBE": [-11.4, -9.9, -8.7], "range": [6.5, 5.5, 4.6], "range_without_RPBE": [0.4, 0.5, 0.4]}}}, "in_rev-vdW-DF2": {"apart": {"CH3NH2*": "N to 1 Si", "CH2NH2*": "C to 1 Si; N to 1 Si", "H*": "H to 1 Si"}, "along_the_path": {"before": {"eV_against_the_top_on_the_structures_mesh": -0.68, "parting_C1–H4_Å": 1.14, "bonded": "no bond to the slab"}, "top": {"eV_against_the_top_on_the_structures_mesh": 0.0, "parting_C1–H4_Å": 2.6, "bonded": "H to 1 Si"}, "after": {"eV_against_the_top_on_the_structures_mesh": -1.48, "parting_C1–H4_Å": 2.99, "bonded": "C to 1 Si; H to 1 Si; N to 1 Si"}}, "at_the_top": {"bonds_to_the_slab_Å": {"H4–Si(s)": [1.52]}, "own_bonds_Å": {"C1–H2": 1.09, "C1–H3": 1.09, "C1–N5": 1.31, "N5–H6": 1.03, "N5–H7": 1.02}, "bader_charge_e": -0.15, "bader_charges_e": {"C1": 0.56, "H2": 0.11, "H3": 0.09, "H4": -0.64, "N5": -1.15, "H6": 0.43, "H7": 0.43}, "work_function_eV": {"clean": 4.92, "with_it": 3.82}, "moment_of_the_cell_μB": 0.18, "largest_move_of_a_slab_atom_Å": 0.1, "wavenumbers_cm-1": "60i 50 73 121 169 213 496 564 643 824 842 912 1284 1329 1483 1602 1933 3052 3189 3212 3474", "structure_Å": "C1 0.00 0.00 2.74; H2 -0.95 -0.33 2.33; H3 0.60 -0.65 3.37; H4 1.42 -1.77 1.48; N5 0.42 1.21 2.47; H6 -0.09 1.82 1.81; H7 1.34 1.55 2.77; Si(s) 1.87 -1.84 0.03"}}, "notes": ["No barrier was sought between the gas and its adsorbed state."], "run_times": ["a search for a fragment's poses with the learned potential PET-MAD (97 atoms): 303 s on 16 vCPUs (AMD EPYC).", "a search for a step's saddles with the learned potential PET-MAD (97 atoms): 1,468 s on 16 vCPUs (AMD EPYC).", "rev-vdW-DF2 search for a saddle and its ends in our DFT code, with the learned potential PET-MAD choosing the steps, 2 runs (97 atoms): 593 to 1,289 s each on 16 vCPUs (AMD EPYC).", "rev-vdW-DF2 relaxation of a slab in our DFT code (90 atoms): 40 s on 16 vCPUs (AMD EPYC).", "rev-vdW-DF2 single point on a slab in our DFT code, with a search for lower electronic states, 3 runs (90 to 97 atoms): 27 to 1,158 s each on 16 vCPUs (AMD EPYC).", "r²SCAN+rVV10 single point on a slab in our DFT code, with a search for lower electronic states, 2 runs (90 to 97 atoms): 126 to 445 s each on 16 vCPUs (AMD EPYC, Intel Xeon).", "optB88-vdW single point on a slab in our DFT code, with a search for lower electronic states, 2 runs (90 to 97 atoms): 44 to 448 s each on 16 vCPUs (AMD EPYC).", "RPBE single point on a slab in our DFT code, with a search for lower electronic states, 2 runs (90 to 97 atoms): 29 to 260 s each on 16 vCPUs (AMD EPYC).", "searches for saddles and their ends with a learned potential, and not DFT (97 atoms): 28 s on one shared H100.", "rev-vdW-DF2 force constants of an adsorbate by finite differences in our DFT code, 2 runs (97 atoms): 334 to 524 s each on 16 vCPUs (AMD EPYC)."]}